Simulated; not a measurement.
{"formula": "BeAl2SiN4", "space_group": "I-42m", "property": "point defect", "of": {"defect": "C on N's site"}, "method": {"name": "HSE06 supercell at one k-point, with the atoms held where r²SCAN left them after a search in PBEsol, and corrected for its size", "program": "VASP 6.6.1, with our DFT code for the band gap and the permittivities, and pydefect 0.10.1 for the correction", "known_error": "Only two deep acceptors' levels were checked, which were 0.06 and 0.13 eV deeper than measured."}, "notes": ["Charges from +3 to −1 were calculated, in a supercell of 96 atoms whose images lie 9.9 Å apart. There, at one mean-value k-point, away from Γ, VASP relaxed 18 defect structures with PBEsol, and then, with r²SCAN, the best at each charge that the defect held. A relaxation stops, often at its first step in the second functional, once it is predicted to gain under 4 meV more in the first or 8 meV in the second, and that gain is counted. One that runs out of steps may have up to 50 meV left. The size correction (after Kumagai and Oba) uses a static permittivity of 8.1 to 8.8 by axis.", "Each charge's spin was chosen at a k-point that splits degenerate levels, and in PBEsol unless another came close there, so a higher one may be the true one. Only the nearest neighbours are listed, so longer bonds may be left out.", "The remaining notes are on the crystal's structure and ground state.", "The gap in r²SCAN is typically 20 to 30% too narrow, by our tests."], "caution": "Some of these results are doubtful; see the notes after them.", "values": {"host_band_gap_eV": 4.69, "stable_charges": [3, 1, 0, -1], "transition_levels": [{"charges": "+3/+1", "above_valence_band_eV": 0.11, "below_conduction_band_eV": 4.58}, {"charges": "+1/0", "above_valence_band_eV": 1.08, "below_conduction_band_eV": 3.61}, {"charges": "0/-1", "above_valence_band_eV": 2.06, "below_conduction_band_eV": 2.63}]}, "structure": {"cell": {"a": 4.22, "c": 8.446}, "sites": [["Be", "2a", 0, 0, 0], ["Al", "4d", 0, 0.5, 0.25], ["Si", "2b", 0, 0, 0.5], ["N", "8i", 0.2435, 0.2435, 0.3831]], "relaxed_in": "r²SCAN", "starting_structure": "a calculated one from the Alexandria database"}, "ground_state": {"method": "r²SCAN", "program": "our DFT code", "energy_above_hull_meV_per_atom": 50, "magnetic_order": "none"}, "notes_on_the_results": {"notes": ["VASP then ran HSE06 on five of the defect's structures and on the perfect cell, with the atoms held. Those are the states that were stable in r²SCAN or might become so, and the hybrid hasn't tested any other charge. The valence-band top is the perfect cell's highest level, moved by r²SCAN's step from its k-point to the true top, and the gap of 4.7 eV is HSE06's by our DFT code.", "As the Fermi level rises through the gap, the defect's charge goes from +3 to +1, then 0, then −1. (+3/+1) lies 0.11 eV above the valence-band top and 4.58 eV below the conduction-band bottom. It takes more than one electron at once (negative U), and there the charge +2 lies 0.39 eV higher. (+1/0) lies 1.08 eV above the valence-band top and 3.61 eV below the conduction-band bottom. (0/−1) lies 2.06 eV above the valence-band top and 2.63 eV below the conduction-band bottom.", "Counting from the valence-band top, the study from r²SCAN's energies, in the same gap, has (+3/+1) at 0.03 eV; (+1/0) at 1.27 eV; (0/−1) at 2.27 eV.", "At a charge of −1, it has 1 Si at 1.77 Å, 1 Be at 1.78 Å and 2 Al at 1.88 Å, where N had 1 Si at 1.76 Å, 1 Be at 1.82 Å and 2 Al at 1.87 Å. At a charge of 0, with one unpaired electron and 54% of the atoms' spin on one C, it has 1 Be at 1.80 Å, 1 Si at 1.82 Å and 2 Al at 1.96 Å, where N had 1 Si at 1.76 Å, 1 Be at 1.82 Å and 2 Al at 1.87 Å. At a charge of +1, with two unpaired electrons and 56% of the atoms' spin on one C, it has 1 Si at 1.84 Å, 1 Be at 2.01 Å and 2 Al at 2.03 Å, where N had 1 Si at 1.76 Å, 1 Be at 1.82 Å and 2 Al at 1.87 Å. At a charge of +3, it has 1 N at 1.36 Å and 1 Si at 1.84 Å, where N had 1 Si at 1.76 Å, 1 Be at 1.82 Å and 2 Al at 1.87 Å (of which 1 Be is now 2.25 Å away and 2 Al are now 2.09 to 2.44 Å away), and lies 0.6 Å off the site, and one N atom has moved 1.0 Å towards the defect's site.", "At a charge of +3, HSE06 leaves a force of 0.8 eV/Å, net of any in the perfect cell, on an atom, so that state might gain up to some tenths of an eV by relaxing.", "That near the valence-band top, and at so high a charge, (+3/+1) may not lie in the gap at all, given the error of the correction for the cell's size.", "In the study in r²SCAN, the last hole at a charge of +3 is bound hardly more deeply, if at all, than one that traps itself in the perfect crystal, which gains 0.34 eV with its self-interaction avoided. So it may belong or pass to the host, and that charge may not be stable. HSE06 often makes so wide a gap too narrow, by a few tenths of an eV or, in the widest, by over 2 eV, so levels may lie further from one edge or both than is given, and one just inside the true gap may be missed."]}, "run_times": {"this_property": ["Our DFT code, r²SCAN single point (8 atoms, 128 k-points): 5 s on 4 vCPUs (Intel Xeon 6975P-C).", "Our DFT code, HSE06 single point with band energies (8 atoms, 75 k-points, bands at 1 k-point): 6 s on 16 vCPUs (Intel Xeon Platinum 8488C).", "Our DFT code, r²SCAN single point with band energies (8 atoms, 245 k-points, bands at 4 k-points): 7 s on 4 vCPUs (Intel Xeon Platinum 8259CL).", "Our DFT code, r²SCAN DFPT Γ-point phonons, permittivity and Born charges with their ground state (8 atoms, 128 k-points, further k-points of its own for the field's response): 20 s on 4 vCPUs (Intel Xeon Platinum 8124M).", "pydefect, finite-size charge corrections, 25 runs: 2 to 3 s each on 4 vCPUs, summing to 59 s.", "Its runs, timed or not, include those on the perfect crystal, and the semilocal search for the defect's structures."]}}